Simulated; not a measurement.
{"formula": "CuCdAlS3", "space_group": "Cm", "property": "effective masses", "method": {"name": "r²SCAN without spin–orbit coupling or phonons, as the bare bands' conductivity masses, averaged over each edge's carriers at 300 K", "program": "The DFT code and BoltzTraP2 26.3.1"}, "notes": ["A carrier's mass is the harmonic mean over directions.", "The distance to the next band is the least at one k-point, among the states within 0.1 eV of the edge.", "Coordinates of k are in the reciprocal axes of the conventional cell.", "The remaining notes are on the crystal's structure and ground state.", "r²SCAN puts Cu's and Ag's filled d levels too high, so such a compound's gap is typically 0.6 to 1.1 eV too narrow, and can close."], "caution": "Some of these results are doubtful; see the notes after them.", "structure": {"cell": {"a": 12.813, "b": 3.835, "c": 5.529, "beta": 115.35}, "sites": [["Cu", "2a", 0, 0, 0], ["Cd", "2a", 0.3313, 0, 0.3164], ["Al", "2a", 0.6576, 0, 0.6324], ["S", "2a", 0.15, 0, 0.8636], ["S", "2a", 0.5086, 0, 0.2318], ["S", "2a", 0.8285, 0, 0.6115]], "relaxed_in": "r²SCAN", "starting_structure": "a calculated one, made by putting other elements into a structure from the Materials Project or the Crystallography Open Database and relaxing it with the learned potential PET-OMat"}, "values": {"electron_mass_mₑ": 0.22, "electron_masses_by_direction_mₑ": {"along b": 0.21, "at 5° from a": 0.23, "at 5° from the normal to the ab plane": 0.23}, "electron_density_of_states_mass_mₑ": 0.21, "effective_density_of_conduction_states_at_300_K_per_cm3": 2.5e+18, "conduction_bottom_at": "Γ", "distance_to_the_next_conduction_band_eV": 1.39, "hole_mass_mₑ": 1.0, "hole_masses_by_direction_mₑ": {"along b": 0.4, "at 2° from c": 2.6, "at 2° from the normal to the bc plane": 29}, "hole_density_of_states_mass_mₑ": 3.3, "effective_density_of_valence_states_at_300_K_per_cm3": 1.5e+20, "valence_top_at": "zone-boundary point k = (1, 0, 0)", "distance_to_the_next_valence_band_eV": 0.35}, "ground_state": {"method": "r²SCAN", "program": "dft", "energy_above_hull_meV_per_atom": 28, "magnetic_order": "none"}, "notes_on_the_results": {"notes": ["The valence band comes within 0.02 eV of its top at Γ too.", "The gap of these bands, 1.08 eV, is well under HSE06's with spin–orbit coupling, 1.93, so a light band's mass is probably too light."], "on_the_method": {"known_error": "These bands' gap is far from HSE06's, which our tests don't cover, and a light band's mass can then be off by a factor of two or more."}}, "run_times": {"this_property": ["r²SCAN single point with band energies, 4 runs (6 atoms, 64 k-points): from 4 s (bands at 1 k-point) to 43 s (bands at 258 k-points) on 4 vCPUs, summing to 1.8 min.", "r²SCAN single point with band energies, 2 runs (6 atoms, 64 k-points, bands at 320 k-points): 6 to 11 s each on 16 vCPUs.", "BoltzTraP2, band interpolation and Boltzmann transport (6 atoms, 3 bands, 610 irreducible k-points): 9 s on 4 vCPUs (AMD EPYC).", "Together these used 12 vCPU-minutes."]}}